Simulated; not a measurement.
{"formula": "BiSbS3", "space_group": "C2/m", "property": "effective masses", "method": {"name": "r²SCAN+rVV10 without spin–orbit coupling or phonons, as the bare bands' conductivity masses, averaged over each edge's carriers at 300 K", "program": "The DFT code and BoltzTraP2 26.3.1", "known_error": "In our tests against HSE06 with spin–orbit coupling, r²SCAN's mean masses were 8% off for the electrons of 12 semiconductors and 13% off for the holes of nine, which were mostly too light."}, "notes": ["The layers lie in the bc plane.", "A carrier's mass is the harmonic mean over directions.", "The distance to the next band is the least at one k-point, among the states within 0.1 eV of the edge.", "Spin–orbit coupling on its heavy atoms can change the masses markedly.", "Coordinates of k are in the reciprocal axes of the conventional cell.", "The remaining notes are on the crystal's structure and ground state.", "Without spin–orbit coupling, a narrow gap in r²SCAN+rVV10 of a compound of Sb, Te, Hg or Tl can be too wide as well as too narrow."], "caution": "The crystal's structure or ground state is in some doubt; see the notes after the results.", "structure": {"cell": {"a": 17.034, "b": 3.859, "c": 7.879, "beta": 99.75}, "sites": [["Bi", "4i", 0.2234, 0, 0.2393], ["Sb", "4i", 0.4461, 0, 0.3], ["S", "4i", 0.0275, 0, 0.2209], ["S", "4i", 0.1825, 0, 0.5975], ["S", "4i", 0.3396, 0, 0.0383]], "relaxed_in": "r²SCAN+rVV10", "starting_structure": "a calculated one from the Alexandria database"}, "values": {"electron_mass_mₑ": 0.87, "electron_masses_by_direction_mₑ": {"at 16° from the normal to the ab plane": 0.57, "along b": 0.91, "at 16° from a": 1.7}, "electron_mass_within_layers_mₑ": 0.76, "electron_density_of_states_mass_mₑ": 1.9, "effective_density_of_conduction_states_at_300_K_per_cm3": 6.7e+19, "conduction_bottom_at": "near k = (0.99, 0.43, −0.49)", "distance_to_the_next_conduction_band_eV": 0.53, "hole_mass_mₑ": 0.6, "hole_masses_by_direction_mₑ": {"at 5° from the normal to the bc plane": 0.32, "along b": 0.95, "at 5° from c": 1.3}, "hole_mass_within_layers_mₑ": 1.1, "hole_density_of_states_mass_mₑ": 0.98, "effective_density_of_valence_states_at_300_K_per_cm3": 2.4e+19, "valence_top_at": "near k = (0, 0.04, 0.5)", "distance_to_the_next_valence_band_eV": 0.44}, "ground_state": {"method": "r²SCAN+rVV10", "program": "dft", "energy_above_hull_meV_per_atom": 89, "magnetic_order": "none"}, "notes_on_the_results": {"notes": ["The remaining notes are on the crystal's structure and ground state.", "Another structure of this formula, one from the Materials Project in space group Pnma, lies 87 meV per atom below the crystal."]}, "run_times": {"this_property": ["r²SCAN+rVV10 single point with band energies, 5 runs (10 atoms, 96 k-points): from 11 s (bands at 69 k-points) to 20 s (bands at 320 k-points) on 16 vCPUs (AMD EPYC), summing to 77 s.", "r²SCAN+rVV10 single point with band energies (10 atoms, 96 k-points, bands at 2 k-points): 9 s on 4 vCPUs (AMD EPYC).", "BoltzTraP2, band interpolation and Boltzmann transport (10 atoms, 3 bands, 574 irreducible k-points): 6 s on 4 vCPUs (AMD EPYC).", "Together these used 22 vCPU-minutes."]}}